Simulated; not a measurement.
{"formula": "VOBr", "space_group": "Pmmn", "property": "electronic permittivity and Born charges", "method": {"name": "HSE06 perturbation theory, with the ions held, on the structure from r²SCAN+U+rVV10 (U = 1 eV on V), in its magnetic order and averaged over that order's domains", "program": "dft", "known_error": "In our tests of HSE06 on 15 magnetic insulators, beside four in which it gave no value or didn't finish, the electronic permittivity was typically 6% from the measured one, and no crystal's mean error was much over 10%, except in two compounds of Eu, whose values were 20 and 51% too high, but no tested crystal was made of layers or chains."}, "notes": ["The indices and the reflectance, at normal incidence, hold well below the gap and above the vibrations, and the polarisability is by Clausius and Mossotti's relation. A single permittivity is a mean over directions, and the single index and the reflectance follow from the mean electronic permittivity. The principal indices are listed lowest first, and the birefringence is their spread.", "Tensors have x along a and y in the plane of a and b, and a Born tensor is that of the atom at its site's listed position, with a row for each direction of the field.", "The structure's stability wasn't tested in HSE06.", "The remaining notes are on the crystal's structure and ground state.", "In our tests on oxides, the gap in r²SCAN with a U missed measured ones by 0.5 eV on average, and was about as often too wide as too narrow.", "r²SCAN+U+rVV10 can choose the wrong magnetic order, or give one to a crystal that really has none."], "caution": "Some of these results are doubtful; see the notes after them.", "values": {"electronic_permittivity": 4.32, "refractive_index": 2.08, "principal_refractive_indices": [1.98, 2.02, 2.226], "birefringence": 0.246, "reflectance_below_the_gap": 0.123, "electronic_polarisability_Å3_per_formula_unit": 6.78, "electronic_permittivity_tensor": [[4.95, 0, 0], [0, 4.08, 0], [0, 0, 3.92]], "born_charges_e": [{"site": "V", "mean": 3.37, "tensor": [[3.72, 0, 0], [0, 4.08, 0], [0, 0, 2.32]]}, {"site": "O", "mean": -2.43, "tensor": [[-2.13, 0, 0], [0, -3.74, 0], [0, 0, -1.44]]}, {"site": "Br", "mean": -0.94, "tensor": [[-1.59, 0, 0], [0, -0.34, 0], [0, 0, -0.87]]}]}, "structure": {"origin_choice": 2, "cell": {"a": 3.418, "b": 3.759, "c": 8.42}, "sites": [["V", "2a", 0.25, 0.25, 0.1069], ["O", "2b", 0.25, 0.75, 0.0401], ["Br", "2b", 0.25, 0.75, 0.6731]], "relaxed_in": "r²SCAN+U+rVV10 (U = 1 eV on V)", "starting_structure": "a measured one from the Crystallography Open Database"}, "ground_state": {"method": "r²SCAN+U+rVV10", "program": "dft", "energy_above_hull_meV_per_atom": 0, "magnetic_order": "antiferromagnetic"}, "notes_on_the_results": {"notes": ["Light that passes straight through the layers has indices of 2.020 and 2.226, which differ by 0.206.", "Where the gap without exact exchange is narrow or closed, as it is here, HSE06's electronic permittivity can be far off.", "The remaining notes are on the crystal's structure and ground state.", "In its magnetic order, a distortion strains the crystal by up to 0.4%, which is averaged out in the structure that is given."]}, "run_times": {"this_property": ["HSE06 single point (12 atoms, 24 k-points, spin-polarised): 99 s on 16 vCPUs (Intel Xeon).", "HSE06 DFPT permittivity and Born charges with their ground state (12 atoms, 24 k-points, further k-points of its own for the field's response, spin-polarised): 2.8 min on 32 vCPUs (Intel Xeon).", "Together these used 1.9 vCPU-hours."]}}